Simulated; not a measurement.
{"formula": "C7H4N4S", "space_group": "P2_1/c", "property": "effective masses", "method": {"name": "r²SCAN+rVV10 without spin–orbit coupling or phonons, as the bare bands' conductivity masses, averaged over each edge's carriers at 300 K", "program": "The DFT code and BoltzTraP2 26.3.1"}, "notes": ["A carrier's mass is the harmonic mean over directions.", "The distance to the next band is the least at one k-point, among the states within 0.1 eV of the edge.", "Coordinates of k are in the reciprocal axes of the conventional cell.", "The remaining notes are on the crystal's structure and ground state.", "In a crystal of molecules, the gap in r²SCAN+rVV10 was typically 35 to 45% narrower than by G₀W₀ in our tests."], "values": {"electron_mass_mₑ": 5.8, "electron_masses_by_direction_mₑ": {"along b": 3.8, "at 7° from the normal to the ab plane": 4.6, "at 7° from a": 29}, "electron_density_of_states_mass_mₑ": 7.5, "effective_density_of_conduction_states_at_300_K_per_cm3": 5.2e+20, "conduction_bottom_at": "near k = (0.49, 0.36, −0.02)", "distance_to_the_next_conduction_band_eV": 0.0, "hole_mass_mₑ": 3.6, "hole_masses_by_direction_mₑ": {"along b": 3.1, "at 23° from [101]": 3.5, "at 20° from [10−1]": 4.5}, "hole_density_of_states_mass_mₑ": 3.3, "effective_density_of_valence_states_at_300_K_per_cm3": 1.5e+20, "valence_top_at": "Γ", "distance_to_the_next_valence_band_eV": 0.04}, "structure": {"cell": {"a": 8.609, "b": 9.267, "c": 9.033, "beta": 90.83}, "sites": [["C", "4e", 0.0825, 0.133, 0.3], ["C", "4e", 0.147, 0.2382, 0.3884], ["C", "4e", 0.2425, 0.1814, 0.5021], ["C", "4e", 0.2487, 0.0324, 0.4997], ["C", "4e", 0.2629, 0.6824, 0.5298], ["C", "4e", 0.3353, 0.5609, 0.0964], ["C", "4e", 0.3443, 0.711, 0.1094], ["H", "4e", 0.0063, 0.1442, 0.2046], ["H", "4e", 0.1271, 0.1474, 0.8734], ["H", "4e", 0.3038, 0.2479, 0.5824], ["H", "4e", 0.4726, 0.0906, 0.728], ["N", "4e", 0.1949, 0.5952, 0.4639], ["N", "4e", 0.4374, 0.5147, 0.2012], ["N", "4e", 0.4499, 0.7431, 0.2191], ["N", "4e", 0.4948, 0.124, 0.2267], ["S", "4e", 0.1368, 0.5355, 0.8554]], "relaxed_in": "r²SCAN+rVV10", "starting_structure": "a measured one from the Crystallography Open Database"}, "ground_state": {"method": "r²SCAN+rVV10", "program": "dft", "energy_above_hull_meV_per_atom": 322, "magnetic_order": "none"}, "notes_on_the_results": {"on_the_method": {"known_error": "We have no test on crystals of molecules or on bands as narrow as its electrons' and holes', whose masses depend strongly on the functional, and whose real carriers often hop as small polarons."}}, "run_times": {"this_property": ["r²SCAN+rVV10 single point with band energies, 6 runs (64 atoms, 16 k-points): from 23 s (bands at 1 k-point) to 93 s (bands at 320 k-points) on 16 vCPUs (Intel Xeon), summing to 5.7 min.", "BoltzTraP2, band interpolation and Boltzmann transport (64 atoms, 8 bands, 364 irreducible k-points): 3 s on 4 vCPUs (AMD EPYC).", "Together these used 91 vCPU-minutes."]}}